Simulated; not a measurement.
{"formula": "Na3MnRh3S8", "space_group": "R-3m", "property": "electric field gradients and quadrupole couplings", "method": {"name": "r²SCAN", "program": "dft", "known_error": "In our tests on 74 crystals, none a known magnet or with a U, 83 quadrupole couplings lay typically 10% from the measured ones, but small ones can be far off, and in four salts with nearly degenerate d orbitals Fe's Mössbauer splittings were mostly 1.6 to 3 times too large."}, "notes": ["The gradients are for atoms at rest. Vzz is the tensor's principal value of largest size. A coupling is the size of eQVzz/h, for the isotope's tabulated quadrupole moment Q (Stone, IAEA, INDC(NDS)-0833, 2021). A site's number counts its element's sites in the structure's order.", "The gradients are those of the magnetic state, whose order, uneven filling of the orbitals or slight distortion can give a site a gradient or an asymmetry that the structure's symmetry forbids. Where it makes a site's atoms differ, the largest is given. An NQR line leaves out the hyperfine field of that order, which would split it.", "The remaining notes are on the crystal's structure and ground state.", "r²SCAN can choose the wrong magnetic order, or give one to a crystal that really has none."], "caution": "Some of these results are doubtful; see the notes after them.", "values": {"sites": {"Na": {"Vzz_1e21_V_per_m2": -0.34, "asymmetry": 0.61, "Vzz_axis": "at 43° to its shortest bond (to S)", "isotope": "23Na", "quadrupole_coupling_size_MHz": 0.848, "highest_NQR_line_MHz": 0.449}, "Mn": {"Vzz_1e21_V_per_m2": 1.78, "asymmetry": 0.0, "isotope": "55Mn", "quadrupole_coupling_size_MHz": 14.2, "highest_NQR_line_MHz": 4.26}, "Rh": {"Vzz_1e21_V_per_m2": -2.83, "asymmetry": 0.82}, "S1": {"Vzz_1e21_V_per_m2": -2.97, "asymmetry": 0.0, "isotope": "33S", "quadrupole_coupling_size_MHz": 4.98, "highest_NQR_line_MHz": 2.49}, "S2": {"Vzz_1e21_V_per_m2": -3.44, "asymmetry": 0.18, "isotope": "33S", "quadrupole_coupling_size_MHz": 5.77, "highest_NQR_line_MHz": 2.9}}}, "structure": {"cell": {"a": 7.082, "c": 19.375}, "sites": [["Na", "9d", 0.5, 0, 0.5], ["Mn", "3a", 0, 0, 0], ["Rh", "9e", 0.5, 0, 0], ["S", "6c", 0, 0, 0.2702], ["S", "18h", 0.1656, 0.8344, 0.0638]], "relaxed_in": "r²SCAN", "starting_structure": "a calculated one from the Alexandria database"}, "ground_state": {"method": "r²SCAN", "program": "dft", "energy_above_hull_meV_per_atom": 13, "magnetic_order": "antiferromagnetic"}, "notes_on_the_results": {"notes": ["Where the asymmetry is near 1, Vzz's sign and axis say little.", "The remaining notes are on the crystal's structure and ground state.", "A non-collinear magnetic order, of which none was calculated, is likely to be lower.", "Without a U, the gap in r²SCAN of a compound with moments on an open d shell can be several times too narrow."]}, "run_times": {"this_property": ["r²SCAN single point with electric field gradients (30 atoms, 100 k-points, spin-polarised): 67 s on 16 vCPUs (Intel Xeon)."]}}